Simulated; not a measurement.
{"formula": "Rb2AcOsO6", "space_group": "Fm-3m", "property": "magnetic ordering temperature, exchange couplings and magnons", "method": {"name": "r²SCAN linear response, with a classical Monte Carlo", "program": "The DFT code and UppASD 6.0.2"}, "notes": ["These values belong to the calculated collinear order, which may well not be the real one, and another order would have others.", "The spins are turned slightly, with all the electrons free to relax, and the energy is mapped on E = −Σ J e·e over pairs of unit vectors, so a positive J favours parallel spins.", "The model leaves out anisotropy, which can hold a collinear order against a small gain.", "The Curie–Weiss temperature is much rougher than an ordering temperature, and can have the wrong sign where couplings compete.", "A coupling's neighbours are the number of such pairs that an atom of its first site has, on average.", "The values leave out spin–orbit coupling.", "The remaining notes are on the crystal's structure and ground state.", "Without a U, r²SCAN can turn an insulating oxide or halide with moments into a metal.", "The magnetic orders were compared without spin–orbit coupling, which is strong on Os, and can change which is lowest.", "r²SCAN can give a metal moments that are too large, or that the real one lacks, and can choose the wrong order."], "caution": "Some of these results are doubtful; see the notes after them.", "structure": {"cell": {"a": 8.712}, "sites": [["Rb", "8c", 0.25, 0.25, 0.25], ["Ac", "4a", 0, 0, 0], ["Os", "4b", 0.5, 0.5, 0.5], ["O", "24e", 0.2838, 0, 0]], "relaxed_in": "r²SCAN", "starting_structure": "a calculated one from the Alexandria database"}, "values": {"curie_temperature_K": null, "mean_field_temperature_K": null, "curie_weiss_temperature_K": 138, "model_keeps_the_order": false, "magnon_bandwidth_meV": null, "mean_spins_with_what_they_induce_μB": {"Os": 0.97}, "chief_couplings": [{"pair": "Os–Os", "distance_Å": 6.16, "neighbours": 12, "J_meV": 5.16}, {"pair": "Os–Os", "distance_Å": 8.71, "neighbours": 6, "J_meV": -1.48}, {"pair": "Os–Os", "distance_Å": 10.67, "neighbours": 24, "J_meV": -0.45}, {"pair": "Os–Os", "distance_Å": 12.32, "neighbours": 12, "J_meV": -0.37}, {"pair": "Os–Os", "distance_Å": 13.78, "neighbours": 24, "J_meV": -0.34}]}, "ground_state": {"method": "r²SCAN", "program": "dft", "energy_above_hull_meV_per_atom": 16, "magnetic_order": "ferromagnetic"}, "notes_on_the_results": {"notes": ["An oxide or a halide without a gap is often a false metal, whose couplings can be far from the real crystal's.", "In this calculation it is a metal.", "All of one atom's couplings add up to: Os +35.7 meV. The model fades them out between 12 and 24 Å, and each sum is of the faded ones, though the chief couplings are given whole.", "Cooled in UppASD, the model ends in a spiral with a period of about 35 Å, 0.17 meV per spin below this order. That gain is 0.9% of the cooled state's energy. In that state the Os–Os pairs at 6.16 Å that are parallel in this order have a mean cosine of +0.81, and the Os–Os pairs at 13.78 Å that are parallel in this order have a mean cosine of +0.20.", "In a classical Monte Carlo (UppASD) the cooled state orders at 40 K, against 139 K in mean field. Since that state isn't the collinear order that was calculated, neither of its temperatures is given as a value. Couplings from small turns may not hold so far from the calculated order, so they suggest only that turning some spins would lower it. Even in long runs the order was lost and came back on heating, so the Monte Carlo's figure isn't settled, and isn't given as a value.", "The response is on a k-mesh of 512 points, with a smearing of 0.1 eV.", "A metal's distant couplings converge slowly. In our test on 142 metals of up to 16 atoms, by the force theorem, a k-mesh 1.5 times as fine, with the couplings faded out by 36 Å, changed the mean-field temperature by a median 1%. It changed those stiffnesses and magnon speeds that we would give as values by a median 3%, and one in ten by over 14%, and it reversed the order's stability against small turns in 9 of the metals.", "The remaining notes are on the crystal's structure and ground state.", "The Os ions lie on a symmetry axis and, by a rough count from the net moment, may have their d level partly filled. Uniform strains that split it led to no clearly lower state, but no run started from a Jahn–Teller distortion that alternates from ion to ion. So r²SCAN could have missed a gap that needs such a distortion, or an order of the orbitals or charges."]}, "run_times": {"this_property": ["r²SCAN single point (10 atoms, 5×5×5 k-mesh, spin-polarised, light settings): 17 s on 4 vCPUs (Intel Xeon).", "r²SCAN single point with exchange couplings (10 atoms, 8×8×8 k-mesh, spin-polarised): 5.9 min on 4 vCPUs (Intel Xeon).", "UppASD, classical Heisenberg Monte Carlo temperature scan with the model's ground state (1 spin and 184 couplings per cell, supercells of some thousands of spins): 4.4 min on 2 vCPUs (AMD EPYC).", "UppASD, classical Heisenberg Monte Carlo temperature scan with the model's ground state, repeated with runs 16 times as long (1 spin and 184 couplings per cell, supercells of some thousands of spins): 6.8 min on 16 vCPUs (AMD EPYC).", "Together these used 2.4 vCPU-hours."]}}